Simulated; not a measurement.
{"formula": "AlSnSbO6", "space_group": "P-31c", "property": "point defect", "of": {"defect": "Mg on Al's site"}, "method": {"name": "HSE06 supercell at one k-point, with the atoms held where r²SCAN left them after a search in PBEsol, and corrected for its size", "program": "VASP 6.6.1, with our DFT code for the band gap and the permittivities, and pydefect 0.10.1 for the correction", "known_error": "Only two deep acceptors' levels were checked, which were 0.06 and 0.13 eV deeper than measured; it binds localised holes less deeply than our study in r²SCAN, by up to 2 eV in the widest gaps."}, "notes": ["Charges from +1 to −1 were calculated, in a supercell of 72 atoms whose images lie 10.0 Å apart. There, at one mean-value k-point, away from Γ, VASP relaxed eight defect structures with PBEsol, and then, with r²SCAN, the best at each charge that the defect held. A relaxation stops, often at its first step in the second functional, once it is predicted to gain under 4 meV more in the first or 8 meV in the second, and that gain is counted. One that runs out of steps may have up to 50 meV left. The size correction (after Kumagai and Oba) uses a static permittivity of 10.7 to 12.3 by axis.", "VASP then ran HSE06 on three of the defect's structures and on the perfect cell, with the atoms held. Those are the states that were stable in r²SCAN or might become so, and the hybrid hasn't tested any other charge. The valence-band top is the perfect cell's highest level, moved by r²SCAN's step from its k-point to the true top, and the gap of 3.6 eV is HSE06's by our DFT code. These values leave out spin–orbit coupling, which hardly changes the ground state's gap.", "Only the nearest neighbours are listed, so longer bonds may be left out.", "The remaining notes are on the crystal's structure and ground state.", "The gap in r²SCAN is typically 20 to 30% too narrow, by our tests."], "caution": "Some of these results are doubtful; see the notes after them.", "values": {"host_band_gap_eV": 3.56, "stable_charges": [0, -1], "further_charges_may_be_stable": true, "transition_levels": [{"charges": "0/-1", "above_valence_band_eV": 0.82, "below_conduction_band_eV": 2.74}]}, "structure": {"cell": {"a": 4.997, "c": 8.867}, "sites": [["Al", "2c", "1/3", "2/3", 0.25], ["Sn", "2b", 0, 0, 0], ["Sb", "2d", "2/3", "1/3", 0.25], ["O", "12i", 0.0113, 0.3521, 0.1323]], "relaxed_in": "r²SCAN", "starting_structure": "a calculated one from the Alexandria database"}, "ground_state": {"method": "r²SCAN", "program": "our DFT code", "energy_above_hull_meV_per_atom": 42, "magnetic_order": "none"}, "notes_on_the_results": {"notes": ["As the Fermi level rises through the gap, the defect's charge goes from 0 to −1. (0/−1) lies 0.82 eV above the valence-band top and 2.74 eV below the conduction-band bottom. No positive state was found to be stable in the gap (but no starting structure put a second hole into the first one's distortion).", "Counting from the valence-band top, the study from r²SCAN's energies, in the same gap, has (0/−1) at 1.27 eV. That study's energy at a charge of 0 isn't plain r²SCAN's, whose self-interaction tends to spread a carrier. The trapped hole's energy is taken from its orbital, as calculated in the same structure without that carrier.", "At a charge of −1, it has 6 O at 2.00 Å, where Al had 6 O at 1.90 Å. At a charge of 0, with one unpaired electron and 68% of the atoms' spin on one O, it has 6 O at 1.96 to 2.06 Å, where Al had 6 O at 1.90 Å.", "With self-interaction taken out, the study in r²SCAN traps a hole 1.27 eV from the valence-band top, at a charge of 0. Methods can differ by half an eV or more on such a carrier, even on one structure.", "HSE06 often makes so wide a gap too narrow, by a few tenths of an eV or, in the widest, by over 2 eV, so levels may lie further from one edge or both than is given, and one just inside the true gap may be missed."]}, "run_times": {"this_property": ["Our DFT code, r²SCAN single point (18 atoms, 75 k-points): 11 s on 4 vCPUs (Intel Xeon).", "Our DFT code, HSE06 single point with band energies (18 atoms, 75 k-points, bands at 1 k-point): 76 s on 16 vCPUs (Intel Xeon).", "Our DFT code, r²SCAN single point with band energies (18 atoms, 144 k-points, bands at 4 k-points): 13 s on 4 vCPUs (Intel Xeon).", "Our DFT code, r²SCAN DFPT Γ-point phonons, permittivity and Born charges with their ground state (18 atoms, 75 k-points, further k-points of its own for the field's response): 55 s on 16 vCPUs (Intel Xeon).", "pydefect, finite-size charge corrections, 14 runs: 1 to 2 s each on 4 vCPUs, summing to 27 s.", "Its runs, timed or not, include those on the perfect crystal, and the semilocal search for the defect's structures."]}}